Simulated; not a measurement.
{"material": "amorphous SiO₂/largely crystalline HfO₂ with an oxide layer of 50% Sc and 50% Te", "family": "dipole layers between amorphous silica and largely crystalline hafnia", "design": {"dopant": "Sc", "codopant": "Te", "share": 50}, "added_cations_1e14_per_cm2": {"Sc": 3.63, "Te": 3.63}, "method": "Learned potentials made this structure. NEP89 quenched the two films, and PET-MAD relaxed them, and then, with every mass set to 25 u, melted the middle of the stack at 5000 K, held it at 3200 K for 4.5 ps, cooled it to 1400 K in 9 ps and then to 100 K, and relaxed it. r²SCAN at 500 eV (PAW, Γ point, dipole correction) then relaxed it for up to 12 steps, towards 0.12 eV/Å. Atoms tagged 0 stayed where the potentials put them, and those tagged 2 moved as one body. The undoped stacks' and crystalline oxides' values were calculated beforehand in the DFT code, with the same PAW files. A threshold shift is the vacuum step of a blank, which is the same stack with a layer of HfO₂, less this stack's.", "check_against_measurements": "This method missed its check: for six elements, differences between mean shifts were 0.32 V off, where 0.25 was allowed and predicting no change gives 0.44. That supports a large change's direction, and not its size. The other quantities are unchecked. Measured with Sc alone, in other stacks: −0.05 V for a whole film of its oxide, with fixed charge taken out (Adachi et al., ECS Transactions 11(4), 157, 2007). No measured shift was compared for Te.", "limits": "There is no silicon channel, gate metal or fixed charge, and the layer was put at the interface by hand. The potentials have no explicit long-range electrostatics. PET-MAD's energies favour large dipoles more than r²SCAN's do, so it probably exaggerates differences between layers. The slab's free faces can set its gap. The melt's height is fixed by an assumed volume for each oxide, which the added thickness mostly repeats.", "note": "This is one small glass. Its step scatters from glass to glass by 0.6 to 1.2 V, depending on the layer, so only the mean of many is a prediction. A state's shares are as the DFT code divides it among the atoms, and another division would give other shares.", "zero_of_the_shifts": "The blank only adds HfO₂ to HfO₂, which should shift nothing, yet its vacuum step lies 0.26 ± 0.05 V from that of the stack with no layer, for an unknown cause. So the zero of these shifts is unsure by about that much, and those from the blank were mostly more negative than the measured ones.", "threshold_shift_of_all_cells_V": {"mean": -0.511, "standard_error": 0.065, "cells": 126, "mean_from_the_stack_with_no_layer": -0.248}, "r2SCAN": {"vacuum_step_hafnia_less_silica_eV": -1.191, "slab_gap_eV": 3.562, "highest_filled_state_shares": {"O": 0.95, "Si": 0.0, "Hf": 0.05, "Sc": 0.0, "Te": 0.0}, "lowest_empty_state_shares": {"O": 0.41, "Si": 0.0, "Hf": 0.01, "Sc": 0.02, "Te": 0.55}, "threshold_shift_V": -0.271, "largest_force_left_eV_per_angstrom": 0.07, "dopants": {"Sc": {"effective_coordination_number": 4.36, "oxygen_bond_angstrom": 2.012, "share_of_its_oxygens_on_Si": 0.38, "share_of_its_oxygens_on_Hf": 0.5}, "Te": {"effective_coordination_number": 3.21, "oxygen_bond_angstrom": 1.921, "share_of_its_oxygens_on_Si": 0.36, "share_of_its_oxygens_on_Hf": 0.36}}, "Si_O_Si_bridges": 43, "oxygens_on_one_Si": 10, "O_O_bonds": 0}, "structure_from_the_learned_potentials": {"cell_angstrom": [10.5, 10.5, 29.0], "elements": "O Si O O O O O O O O O O O Si Si Si O O Si Si O O O O Si Si O Si Si O Si O Si O O O O Si O Si Si O O O Si O O O O O Si O O O O O O O Si O Si O Si O O Si Si Si Si O O O Hf O O Hf Hf O O O O O O O O O O O O Hf O O O Hf O Hf O O O O O O Hf O Hf O O Hf Hf Hf O O Hf O O O Hf Hf O O O O Hf O Hf Hf O Hf O Hf O Hf O O Hf Hf O O O Hf O O O Hf O O O O Sc Te O Sc O O Sc O O O Te O O Te O Te O Sc", "tags": "0110011100010000110011011111000110010011100000101001011000011110001100111112112222211121222111121121222111221121222211221121212211222112221112121111111111111111111111", "positions_angstrom": [[9.02, 7.674, 5.89], [9.753, 8.476, 11.1], [0.366, 7.689, 10.215], [6.569, 7.898, 8.5], [5.704, 0.952, 7.541], [2.542, 8.357, 13.225], [6.47, 6.41, 12.908], [2.582, 1.359, 9.96], [7.184, 9.766, 5.952], [5.627, 4.313, 5.324], [6.888, 3.154, 7.208], [8.123, 4.993, 11.497], [9.786, 10.264, 5.849], [10.114, 6.482, 6.228], [3.222, 9.884, 6.17], [6.782, 3.162, 5.58], [10.402, 3.984, 12.49], [1.176, 6.167, 12.786], [4.653, 4.762, 6.589], [9.652, 3.538, 5.864], [5.874, 6.056, 10.3], [8.976, 2.363, 11.178], [3.261, 10.345, 7.722], [5.688, 2.706, 9.611], [6.564, 5.425, 11.644], [1.874, 7.812, 9.617], [2.019, 9.429, 9.577], [0.264, 5.116, 13.647], [9.175, 4.836, 8.486], [6.327, 1.685, 5.089], [5.993, 0.391, 6.017], [6.919, 10.124, 9.894], [2.214, 9.843, 13.745], [0.166, 2.249, 5.723], [3.303, 5.57, 6.165], [0.608, 10.093, 14.088], [5.41, 5.811, 7.555], [2.508, 6.942, 6.582], [4.585, 10.286, 11.076], [5.56, 2.622, 11.239], [7.656, 8.893, 9.163], [2.224, 7.022, 8.174], [3.272, 8.268, 6.089], [9.987, 6.098, 7.82], [8.67, 9.215, 6.38], [1.891, 0.118, 5.548], [8.387, 8.055, 10.327], [4.352, 3.371, 7.426], [6.482, 1.406, 11.766], [10.084, 5.055, 5.417], [0.534, 0.724, 6.252], [9.94, 4.4, 9.837], [1.067, 7.062, 5.87], [9.853, 10.158, 11.048], [5.85, 4.011, 11.968], [8.748, 9.251, 8.002], [8.274, 3.358, 5.008], [9.363, 3.619, 7.447], [5.638, 2.512, 8.014], [4.054, 2.282, 11.745], [6.227, 10.333, 11.369], [3.779, 6.062, 13.079], [9.338, 3.976, 11.271], [4.597, 10.316, 5.45], [0.81, 0.624, 7.881], [6.348, 6.304, 8.755], [3.407, 0.87, 11.312], [2.528, 6.934, 12.435], [2.168, 0.381, 8.771], [7.698, 5.417, 8.75], [9.586, 8.078, 12.622], [2.77, 7.152, 10.836], [0.425, 7.851, 18.283], [3.755, 8.914, 20.361], [7.315, 0.928, 20.044], [2.016, 0.803, 23.559], [2.069, 10.366, 19.93], [0.113, 6.229, 19.684], [3.765, 7.202, 23.991], [3.765, 10.009, 23.932], [7.264, 10.011, 23.939], [7.267, 1.952, 23.99], [3.766, 4.759, 23.937], [8.976, 8.673, 18.457], [7.308, 3.651, 20.276], [1.764, 3.909, 18.125], [9.006, 4.806, 21.983], [5.676, 4.805, 15.136], [9.014, 7.527, 22.175], [9.015, 0.805, 23.562], [5.514, 10.054, 21.978], [3.741, 6.184, 20.214], [2.179, 6.554, 18.306], [5.56, 10.335, 19.861], [0.405, 8.945, 20.199], [2.016, 6.054, 23.564], [3.412, 6.273, 15.882], [8.307, 6.083, 17.994], [9.004, 10.055, 21.977], [0.446, 1.406, 16.226], [7.263, 4.762, 23.945], [5.514, 4.806, 21.982], [5.517, 0.804, 23.563], [5.555, 3.696, 18.476], [5.508, 5.071, 19.902], [0.393, 9.351, 16.652], [3.765, 1.95, 23.989], [0.266, 3.39, 22.464], [0.192, 2.367, 18.536], [1.91, 5.095, 19.841], [2.013, 4.801, 21.981], [5.511, 1.195, 18.31], [3.767, 8.64, 22.46], [2.016, 2.275, 22.172], [5.516, 7.527, 22.178], [2.013, 10.05, 21.976], [3.862, 7.628, 18.794], [8.929, 5.043, 19.751], [0.263, 10.009, 23.929], [0.266, 7.202, 23.989], [2.303, 9.114, 18.248], [0.187, 6.584, 16.702], [0.266, 8.639, 22.459], [0.281, 0.963, 20.003], [7.266, 3.395, 22.466], [9.03, 10.24, 19.805], [7.267, 7.203, 23.992], [3.766, 3.391, 22.463], [0.281, 3.667, 20.266], [7.273, 2.383, 18.553], [0.267, 1.95, 23.988], [9.014, 6.056, 23.567], [5.518, 2.277, 22.177], [9.057, 3.588, 18.306], [7.172, 7.607, 18.742], [5.517, 6.055, 23.567], [9.016, 2.279, 22.175], [0.264, 4.76, 23.934], [2.132, 1.293, 18.273], [3.916, 2.431, 18.619], [3.637, 3.674, 20.239], [2.015, 7.524, 22.174], [9.006, 1.081, 18.197], [7.265, 8.644, 22.463], [3.066, 10.215, 15.045], [2.415, 0.351, 12.473], [5.462, 6.444, 18.348], [3.807, 0.955, 20.13], [1.761, 5.302, 16.516], [4.813, 6.478, 14.651], [1.122, 4.497, 14.86], [7.792, 7.887, 13.395], [7.827, 7.788, 15.373], [6.942, 2.607, 16.408], [2.042, 0.026, 16.688], [3.947, 2.746, 16.494], [9.03, 1.035, 13.69], [7.235, 6.237, 20.246], [10.148, 1.19, 12.188], [7.254, 8.934, 20.343], [9.364, 5.695, 14.188], [5.435, 2.855, 15.351], [6.731, 9.352, 12.509], [9.788, 0.064, 15.505], [5.514, 8.922, 18.396], [8.829, 6.27, 16.002]]}, "structure_after_r2SCAN": {"cell_angstrom": [10.5, 10.5, 29.0], "elements": "O Si O O O O O O O O O O O Si Si Si O O Si Si O O O O Si Si O Si Si O Si O Si O O O O Si O Si Si O O O Si O O O O O Si O O O O O O O Si O Si O Si O O Si Si Si Si O O O Hf O O Hf Hf O O O O O O O O O O O O Hf O O O Hf O Hf O O O O O O Hf O Hf O O Hf Hf Hf O O Hf O O O Hf Hf O O O O Hf O Hf Hf O Hf O Hf O Hf O O Hf Hf O O O Hf O O O Hf O O O O Sc Te O Sc O O Sc O O O Te O O Te O Te O Sc", "tags": "0110011100010000110011011111000110010011100000101001011000011110001100111112112222211121222111121121222111221121222211221121212211222112221112121111111111111111111111", "positions_angstrom": [[9.02, 7.674, 5.89], [9.791, 8.516, 11.036], [0.372, 7.7, 10.148], [6.569, 7.898, 8.5], [5.704, 0.952, 7.541], [2.42, 8.32, 13.162], [6.503, 6.449, 12.816], [2.613, 1.405, 9.9], [7.184, 9.766, 5.952], [5.627, 4.313, 5.324], [6.888, 3.154, 7.208], [8.074, 4.905, 11.445], [9.786, 10.264, 5.849], [10.114, 6.482, 6.228], [3.222, 9.884, 6.17], [6.782, 3.162, 5.58], [10.371, 3.913, 12.441], [1.176, 6.095, 12.552], [4.653, 4.762, 6.589], [9.652, 3.538, 5.864], [5.838, 6.032, 10.274], [8.985, 2.327, 11.035], [3.261, 10.345, 7.722], [5.674, 2.723, 9.61], [6.544, 5.405, 11.603], [1.889, 7.83, 9.585], [2.029, 9.449, 9.585], [0.261, 5.129, 13.499], [9.175, 4.836, 8.486], [6.327, 1.685, 5.089], [5.993, 0.391, 6.017], [6.95, 10.157, 9.862], [2.183, 9.84, 13.612], [0.166, 2.249, 5.723], [3.303, 5.57, 6.165], [0.61, 10.203, 13.979], [5.41, 5.811, 7.555], [2.508, 6.942, 6.582], [4.609, 10.32, 10.996], [5.532, 2.635, 11.234], [7.659, 8.895, 9.159], [2.224, 7.022, 8.174], [3.272, 8.268, 6.089], [9.987, 6.098, 7.82], [8.67, 9.215, 6.38], [1.891, 0.118, 5.548], [8.386, 8.063, 10.338], [4.352, 3.371, 7.426], [6.481, 1.439, 11.753], [10.084, 5.055, 5.417], [0.534, 0.724, 6.252], [9.958, 4.423, 9.826], [1.067, 7.062, 5.87], [9.88, 10.184, 10.91], [5.781, 4.028, 11.978], [8.748, 9.251, 8.002], [8.274, 3.358, 5.008], [9.363, 3.619, 7.447], [5.638, 2.512, 8.014], [4.036, 2.273, 11.753], [6.236, 10.374, 11.32], [3.785, 6.107, 13.017], [9.318, 3.93, 11.215], [4.597, 10.316, 5.45], [0.81, 0.624, 7.881], [6.348, 6.304, 8.755], [3.416, 0.878, 11.242], [2.519, 6.924, 12.342], [2.168, 0.381, 8.771], [7.698, 5.417, 8.75], [9.678, 8.185, 12.576], [2.816, 7.184, 10.768], [0.517, 8.109, 18.023], [3.853, 9.176, 20.043], [7.405, 1.188, 19.741], [2.104, 1.071, 23.247], [2.16, 10.632, 19.624], [0.184, 6.47, 19.406], [3.853, 7.47, 23.679], [3.853, 10.277, 23.619], [7.352, 10.279, 23.627], [7.355, 2.22, 23.678], [3.854, 5.028, 23.624], [9.052, 8.903, 18.172], [7.382, 3.908, 19.956], [1.879, 4.168, 17.846], [9.094, 5.074, 21.671], [5.627, 4.968, 15.031], [9.102, 7.796, 21.863], [9.103, 1.074, 23.249], [5.602, 10.322, 21.666], [3.84, 6.456, 19.896], [2.234, 6.827, 18.052], [5.645, 10.583, 19.554], [0.5, 9.199, 19.895], [2.104, 6.322, 23.252], [3.491, 6.587, 15.746], [8.376, 6.287, 17.746], [9.092, 10.323, 21.665], [0.464, 1.642, 15.947], [7.351, 5.03, 23.633], [5.602, 5.074, 21.67], [5.605, 1.073, 23.251], [5.63, 3.95, 18.142], [5.596, 5.33, 19.581], [0.457, 9.617, 16.487], [3.853, 2.218, 23.677], [0.354, 3.659, 22.151], [0.276, 2.614, 18.241], [2.001, 5.359, 19.556], [2.101, 5.07, 21.669], [5.601, 1.445, 18.019], [3.855, 8.908, 22.148], [2.104, 2.543, 21.86], [5.604, 7.795, 21.866], [2.101, 10.319, 21.664], [3.952, 7.886, 18.468], [9.009, 5.284, 19.466], [0.351, 10.278, 23.617], [0.354, 7.47, 23.677], [2.416, 9.39, 17.945], [0.25, 6.83, 16.437], [0.354, 8.907, 22.147], [0.352, 1.209, 19.698], [7.354, 3.664, 22.154], [9.102, 10.485, 19.5], [7.355, 7.472, 23.68], [3.854, 3.659, 22.151], [0.37, 3.915, 19.96], [7.354, 2.628, 18.248], [0.355, 2.219, 23.676], [9.102, 6.324, 23.254], [5.606, 2.546, 21.865], [9.147, 3.832, 17.993], [7.255, 7.856, 18.439], [5.605, 6.323, 23.255], [9.104, 2.547, 21.863], [0.352, 5.028, 23.622], [2.201, 1.562, 17.988], [4.004, 2.679, 18.325], [3.733, 3.944, 19.933], [2.104, 7.793, 21.862], [9.082, 1.308, 17.881], [7.353, 8.912, 22.151], [3.129, 10.243, 14.83], [2.376, 0.286, 12.304], [5.553, 6.693, 18.028], [3.892, 1.222, 19.827], [1.827, 5.57, 16.294], [4.876, 6.653, 14.494], [1.15, 4.62, 14.733], [7.851, 7.941, 13.265], [7.845, 7.873, 15.226], [7.033, 2.809, 16.103], [2.108, 0.299, 16.404], [4.026, 2.813, 16.178], [9.026, 1.08, 13.516], [7.313, 6.504, 19.958], [10.178, 1.203, 12.048], [7.333, 9.198, 20.03], [9.364, 5.757, 13.986], [5.518, 3.016, 15.068], [6.718, 9.38, 12.455], [9.791, 0.257, 15.371], [5.61, 9.18, 18.084], [8.911, 6.379, 15.809]]}, "run_times": ["melt and quench of 2 cells with the learned potential PET-MAD, 64 runs (166 atoms): 2,055 to 4,814 s each on 4 vCPUs (AMD EPYC, Intel Xeon).", "r²SCAN relaxation, 128 runs (166 atoms): 116 to 928 s each on 16 vCPUs (AMD EPYC, Intel Xeon).", "HSE06 single point, 4 runs (166 atoms): 445 to 542 s each on 16 vCPUs (AMD EPYC)."]}